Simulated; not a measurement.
{"formula": "LaInO3", "space_group": "Pnma", "property": "the gap in a hybrid made for molecules, with unscreened exchange at long range", "method": {"name": "a long-range corrected hybrid, starting from the crystal as relaxed in r²SCAN", "program": "dft", "settings": {"hybrid": "LC-wPBE"}, "run_in": "LC-ωPBE", "as_run": ["The DFT code calculated the crystal as relaxed in r²SCAN, with no atom moved, in LC-ωPBE, which has no exact exchange at short range and 100% at long range, on PBE."], "in_general": "CAM-B3LYP (Yanai et al., 2004) and LC-ωPBE (Vydrov and Scuseria, 2006) lack a crystal's screening. Spin–orbit coupling and zero-point motion are left out. Allowing for those, in our tests CAM-B3LYP's gaps were 1 to 3 eV too wide in semiconductors and main-group oxides, and LC-ωPBE's 4 to 5, reaching 5 and 7 with partly filled d shells. CAM-B3LYP was within about 1 eV in alkali halides and alkaline-earth fluorides. The DFT code gives the levels and the moments. Our own scripts find the band edges, taking levels between the k-mesh's points from a like hybrid of shorter range."}, "notes": ["The DFT code calculated the crystal as relaxed in r²SCAN, with no atom moved, in LC-ωPBE, which has no exact exchange at short range and 100% at long range, on PBE."], "values": {"band_gap_by_LC-ωPBE_in_eV": 9.66}, "structure": {"cell": {"a": 5.95, "b": 8.251, "c": 5.735}, "sites": [["La", "4c", 0.0533, 0.25, 0.4845], ["In", "4a", 0, 0, 0], ["O", "4c", 0.4552, 0.25, 0.6129], ["O", "8d", 0.1983, 0.5597, 0.696]], "relaxed_in": "r²SCAN", "starting_structure": "a measured one from the Crystallography Open Database"}, "notes_on_the_results": {"notes": ["Band gap (LC-ωPBE): 9.66 eV, direct, at Γ. r²SCAN's own gap is 3.50 eV, and direct."]}, "run_times": {"this_calculation": ["LC-ωPBE single point (20 atoms, 24 k-points): 65 s on 16 vCPUs (AMD EPYC).", "The DFT code, double-range-separated hybrid single point with band energies (20 atoms, 24 k-points, bands at 5 k-points): 1.7 min on 16 vCPUs (AMD EPYC).", "Together these used 44 vCPU-minutes."]}}